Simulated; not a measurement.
{"property": "hyperfine couplings of a paramagnetic defect, as ESR and ENDOR would see them", "host": "wurtzite GaN", "formula": "GaN", "defect": "F on a site of N next to Fe on a site of Ga", "symbol": "F_N–Fe_Ga", "charge": 2, "spin_S": "5/2", "method": "Every coupling is calculated by DFT, and not measured, in the plane-wave PAW program VASP 6.6.1 (a patched build), with the tensors as in Szász, Hornos, Marsman and Gali (Phys. Rev. B 88, 075202). Each is under its method's name: the screened hybrid HSE06; DD-PBE0, an unscreened hybrid with a share of 1/ε∞ = 0.184 of exact exchange (with ε∞ from r²SCAN in our DFT code); the meta-GGA r²SCAN; or the GGA PBEsol. With less exact exchange a trapped carrier tends to spread further. The cell has 156 sites, on r²SCAN's lattice from our DFT code, with the Γ point alone, a cutoff of 405 eV and the PAW files F, Fe_pv, Ga_d_GW and N. The starting structure and the spin came from an earlier search over sites, shapes and spins, in r²SCAN and HSE06 in our DFT code. HSE06 relaxed it at that spin, aiming at forces under 0.05 eV/Å. Each method was then made self-consistent at that one structure and spin, from HSE06's orbitals. To show the one k-point's error, which is probably smaller in the hybrids, PBEsol was also run on a 2×2×2 Monkhorst–Pack mesh. The contact term includes VASP's perturbative term for the core's polarisation at F, Fe and N, which VASP finds with a GGA's potential in every method. It leaves out the frozen core's polarisation at Ga. No zero-field splitting is given, since this method can't give one for spins on heavier atoms or on separate anions. The calculation is scalar-relativistic, with no spin–orbit coupling, and so has no g shift and no orbital term. It has no vibrations either. Nuclear spins, moments and abundances are from EasySpin's table, after Stone (IAEA INDC(NDS)-0658 and 0650).", "lab_check": "For transition-metal guests' own nuclei, the method missed its check against 28 measured couplings: HSE06's median error in a coupling's size was 39%, with 8 within 30%. DD-PBE0's was 39%, r²SCAN's 51% and PBEsol's 48%. Even the 16 d³ and d⁵ ions of V to Fe, which have little orbital moment, were all too small in size in HSE06, by 30 to 57%. The 5 d⁷ and d⁸ ions of Co, Ni and Cu, whose orbital term is left out, were all too large, by 15 to 216%. For nuclei other than transition-metal guests' own, the method passed its check against 73 measured couplings of 45 centres: HSE06's median error in a coupling's size was 7%, with 65 within 30%. DD-PBE0's was 7%, r²SCAN's 10% and PBEsol's 19%. HSE06's median error in 16 measured quadrupole couplings' sizes was 8%, and 58 of 71 centres had the point group of their source's model. Signs weren't checked, and many of the measured values were read from abstracts or from others' tables. Another 8 measured centres have no finished calculation.", "known_error": "In tests in HSE06 on a few centres, the largest coupling of the atom with the most spin changed by up to 7% in a cell twice as large (5 centres, in SiC, AlN, Si₃N₄ and HfO₂), by up to 3% with a higher cutoff and finer grids (9 centres), and by under 1% when relaxed further (10). In the first two of those tests, weaker couplings changed by up to 11% and 6%. All of those were at the Γ point. For five more centres in smaller cells of InGaZnO₄, In₂O₃ and ZnO, three of them at a mean-value point, the higher cutoff and finer grids changed none by over 4%. In narrower gaps the spin reaches further, and the errors are larger: for Se⁺ in Si, in PBEsol, 512 sites on a mesh changed the nearest Si's coupling by about 20%, and a weaker one by over a factor of two. Each PAW file was tested on a few small radicals or free ions, against all-electron X2C in PySCF in the same functional, with the coupling's operator by our own code. Each isotope below has VASP's error in a for the worst test with s-like spin, and for the worst with pure p or d spin, whose a comes from polarisation alone, where there was such a test. Those errors are percentages of the all-electron HSE06 value, and a positive one lies on the side away from zero. With p or d spin, much of r²SCAN's and PBEsol's difference from HSE06 in a is this error in the core's treatment, so b and the atoms' spins compare the functionals more fairly. The field gradients weren't tested in that way. Quadrupole couplings of B, Zn, Ga, Ge and In may be somewhat off. Searching 61 defects again, with three times the random moves, found a lower state at 7 of their 183 stable charges (4%).", "definitions": "Couplings are for H = S·A·I, with the state's whole spin S, and include the sign of the isotope's magnetic moment. The isotropic part a is the contact term. The axial part b is half of the dipolar principal value of largest size, so an axial tensor has a + 2b along its axis and a − b across it. At g = 2, 28.0 MHz splits a line by 1 mT. Vzz is the electric field gradient's principal value of largest size, and η is |Vxx − Vyy|/|Vzz|. In the methods other than HSE06, b and Vzz are from the principal values whose axes lie nearest to HSE06's. An atom's spin is the net spin, in electrons, of all the space that is nearer to it than to any other atom, so a vacancy's is shared among its neighbours. The parts by angular momentum are those within its PAW sphere, which misses much of a diffuse orbital and can take in some of a neighbour's. Places are in Å from the defect's middle. They and the axes are in the Cartesian frame of the primitive cell below. A small v is a vacancy.", "notes": ["Spin lies in the d shell of Fe. Except in high-spin d⁵ and octahedral d³, the missing orbital term can change its couplings by up to a factor of three, or even their sign."], "structure_in_HSE06": {"in_words": "One F lies on a 4-fold site of N, with 1 Fe at 2.10 Å and 3 Ga at 2.21 to 2.31 Å. One Fe lies on a 4-fold site of Ga, with 3 N at 1.91 to 1.92 Å and 1 F at 2.10 Å. Those two atoms are 2.10 Å apart.", "atoms_as_element_x_y_z_spin": ["F -0.87 -0.50 -0.33 0.06", "Fe 0.87 0.50 0.33 4.14", "N 0.75 2.28 -0.35 0.20", "N 2.35 -0.49 -0.35 0.20", "N 0.75 0.43 2.25 0.19", "Ga -0.85 -2.59 0.38 0.00", "Ga -2.67 0.56 0.38 0.00", "Ga -0.85 -0.49 -2.64 0.00"]}, "spin_on_all_atoms_by_element": {"HSE06": {"F": 0.06, "Fe": 4.14, "Ga": 0.1, "N": 0.7}, "DD-PBE0": {"F": 0.07, "Fe": 4.07, "Ga": 0.11, "N": 0.75}, "r²SCAN": {"F": 0.07, "Fe": 4.0, "Ga": 0.12, "N": 0.81}, "PBEsol": {"F": 0.08, "Fe": 3.83, "Ga": 0.16, "N": 0.92}, "PBEsol on the mesh": {"F": 0.08, "Fe": 3.84, "Ga": 0.17, "N": 0.92}}, "isotopes": {"¹⁹F": {"I": "1/2", "γ/2π_MHz/T": 40.078, "natural_abundance_percent": 100.0, "tests_on_radicals": {"with s-like spin": {"all_electron_a_in_HSE06_MHz": 999, "VASP's_error_percent": {"HSE06": -1, "r²SCAN": 7, "PBEsol": 0}}, "with pure p spin": {"all_electron_a_in_HSE06_MHz": 153, "VASP's_error_percent": {"HSE06": 32, "r²SCAN": 205, "PBEsol": 59}}, "VASP's_error_in_b_in_HSE06_percent": 1}}, "⁵⁷Fe": {"I": "1/2", "γ/2π_MHz/T": 1.379, "natural_abundance_percent": 2.119, "tests_on_radicals": {"with pure d spin": {"all_electron_a_in_HSE06_MHz": -40.0, "VASP's_error_percent": {"HSE06": -3, "r²SCAN": 23, "PBEsol": 2}}}}, "⁶⁹Ga": {"I": "3/2", "γ/2π_MHz/T": 10.248, "Q_barn": 0.171, "natural_abundance_percent": 60.108, "tests_on_radicals": {"with s-like spin": {"all_electron_a_in_HSE06_MHz": 1783, "VASP's_error_percent": {"HSE06": -1, "r²SCAN": -3, "PBEsol": 0}}, "with pure p spin": {"all_electron_a_in_HSE06_MHz": -310, "VASP's_error_percent": {"HSE06": 22, "r²SCAN": 31, "PBEsol": 5}}, "VASP's_error_in_b_in_HSE06_percent": -2}}, "¹⁴N": {"I": "1", "γ/2π_MHz/T": 3.078, "Q_barn": 0.02044, "natural_abundance_percent": 99.632, "tests_on_radicals": {"with s-like spin": {"all_electron_a_in_HSE06_MHz": 127, "VASP's_error_percent": {"HSE06": 2, "r²SCAN": 13, "PBEsol": 5}}, "with pure p spin": {"all_electron_a_in_HSE06_MHz": 26.2, "VASP's_error_percent": {"HSE06": 6, "r²SCAN": 67, "PBEsol": 22}}, "VASP's_error_in_b_in_HSE06_percent": 3}}}, "about_the_shells": "No symmetry was imposed on the runs. The approximate point group has those of the crystal's operations that keep the nearby atoms within 0.07 Å (0.2 Å in a flexible network, if its bonds match), and the main spins and their couplings within 15%, in HSE06 or on a mesh if one was run. Spins and tensors are averaged over it, since the supercell and its k-point often have less symmetry than the defect. Where they split like nuclei by more than that, the group found is too low. A shell is the nuclei of one element that lie about as far from the defect's middle and whose principal values match within about 5% of the largest, by symmetry or by chance. Its values are their mean, and its place, neighbours and axis are those of one of them. Only the defect's own atoms, those with the most spin and the most strongly coupled are given, and none that lies nearly as close to the defect's image in the next cell. The values are for one frozen structure, whose spin can be gathered on fewer atoms than ESR finds. A real centre that hops or tunnels between like distortions shows their average, and one on another of the host's sites may differ.", "approximate_point_group": "Cs", "shells": [{"nucleus": "¹⁹F", "count": 1, "role": "the defect's own", "place_Å": "-0.87 -0.50 -0.33", "from_the_nearest_atom_with_the_most_spin_Å": 2.1, "neighbours": "1 Fe at 2.10 Å and 3 Ga at 2.21 to 2.31 Å", "spin_on_each_atom": {"HSE06": 0.065, "DD-PBE0": 0.069, "r²SCAN": 0.072, "PBEsol": 0.083, "PBEsol on the mesh": 0.083}, "spin_in_its_sphere_in_HSE06": {"s": 0.003, "p": 0.041}, "isotropic_a_MHz": {"HSE06": 62.1, "DD-PBE0": 62.8, "r²SCAN": 73.3, "PBEsol": 64.4, "PBEsol on the mesh": 63.9}, "core's_part_of_a_in_HSE06_MHz": -12.6, "axial_b_MHz": {"HSE06": 15.5, "DD-PBE0": 15.8, "r²SCAN": 16.6, "PBEsol": 16.1, "PBEsol on the mesh": 16.3}, "principal_values_in_HSE06_MHz": [93.1, 47.2, 46.0], "axis_of_b_in_HSE06": "0.82 0.47 0.32"}, {"nucleus": "⁵⁷Fe", "count": 1, "role": "the defect's own and the one with the most spin in HSE06", "place_Å": "0.87 0.50 0.33", "neighbours": "3 N at 1.91 to 1.92 Å and 1 F at 2.10 Å", "spin_on_each_atom": {"HSE06": 4.139, "DD-PBE0": 4.073, "r²SCAN": 3.998, "PBEsol": 3.833, "PBEsol on the mesh": 3.836}, "spin_in_its_sphere_in_HSE06": {"s": 0.032, "p": 0.085, "d": 3.929}, "isotropic_a_MHz": {"HSE06": -7.95, "DD-PBE0": -6.72, "r²SCAN": -2.78, "PBEsol": -2.54, "PBEsol on the mesh": -2.58}, "core's_part_of_a_in_HSE06_MHz": -27.2, "axial_b_MHz": {"HSE06": -0.19, "DD-PBE0": -0.17, "r²SCAN": -0.27, "PBEsol": -0.17, "PBEsol on the mesh": -0.17}, "principal_values_in_HSE06_MHz": [-8.33, -7.81, -7.72], "axis_of_b_in_HSE06": "0.83 0.48 0.28"}, {"nucleus": "⁶⁹Ga", "count": 1, "place_Å": "-0.84 -0.49 2.89", "from_the_nearest_atom_with_the_most_spin_Å": 3.23, "neighbours": "4 N at 1.94 to 1.95 Å", "spin_on_each_atom": {"HSE06": 0.013, "DD-PBE0": 0.015, "r²SCAN": 0.015, "PBEsol": 0.019, "PBEsol on the mesh": 0.02}, "spin_in_its_sphere_in_HSE06": {"s": 0.002, "p": 0.008, "d": 0.005}, "isotropic_a_MHz": {"HSE06": 7.1, "DD-PBE0": 7.73, "r²SCAN": 8.11, "PBEsol": 10.6, "PBEsol on the mesh": 10.7}, "axial_b_MHz": {"HSE06": 1.51, "DD-PBE0": 1.63, "r²SCAN": 1.72, "PBEsol": 1.98, "PBEsol on the mesh": 1.98}, "principal_values_in_HSE06_MHz": [10.1, 5.88, 5.29], "axis_of_b_in_HSE06": "0.80 0.46 -0.38", "quadrupole_coupling_eQVzz/h_MHz": {"HSE06": -6.54, "DD-PBE0": -6.52, "r²SCAN": -6.31, "PBEsol": -6.3, "PBEsol on the mesh": -6.25}, "η_in_HSE06": 0.12}, {"nucleus": "⁶⁹Ga", "count": 2, "place_Å": "-0.84 3.21 0.31", "from_the_nearest_atom_with_the_most_spin_Å": 3.2, "neighbours": "4 N at 1.93 to 1.96 Å", "spin_on_each_atom": {"HSE06": 0.012, "DD-PBE0": 0.013, "r²SCAN": 0.014, "PBEsol": 0.018, "PBEsol on the mesh": 0.018}, "spin_in_its_sphere_in_HSE06": {"s": 0.002, "p": 0.006, "d": 0.005}, "isotropic_a_MHz": {"HSE06": 7.22, "DD-PBE0": 7.87, "r²SCAN": 8.3, "PBEsol": 11.3, "PBEsol on the mesh": 12.1}, "axial_b_MHz": {"HSE06": 1.33, "DD-PBE0": 1.41, "r²SCAN": 1.43, "PBEsol": 1.64, "PBEsol on the mesh": 1.62}, "principal_values_in_HSE06_MHz": [9.87, 6.25, 5.53], "axis_of_b_in_HSE06": "0.79 -0.53 -0.31", "quadrupole_coupling_eQVzz/h_MHz": {"HSE06": -7.51, "DD-PBE0": -7.49, "r²SCAN": -7.3, "PBEsol": -7.32, "PBEsol on the mesh": -7.19}, "η_in_HSE06": 0.72}, {"nucleus": "⁶⁹Ga", "count": 2, "place_Å": "2.36 -0.50 -2.31", "from_the_nearest_atom_with_the_most_spin_Å": 3.2, "neighbours": "4 N at 1.93 to 1.96 Å", "spin_on_each_atom": {"HSE06": 0.011, "DD-PBE0": 0.012, "r²SCAN": 0.012, "PBEsol": 0.016, "PBEsol on the mesh": 0.016}, "spin_in_its_sphere_in_HSE06": {"s": 0.002, "p": 0.006, "d": 0.004}, "isotropic_a_MHz": {"HSE06": 6.86, "DD-PBE0": 7.5, "r²SCAN": 7.96, "PBEsol": 10.8, "PBEsol on the mesh": 11.3}, "axial_b_MHz": {"HSE06": 1.34, "DD-PBE0": 1.41, "r²SCAN": 1.43, "PBEsol": 1.65, "PBEsol on the mesh": 1.65}, "principal_values_in_HSE06_MHz": [9.53, 5.85, 5.2], "axis_of_b_in_HSE06": "-0.07 0.04 1.00", "quadrupole_coupling_eQVzz/h_MHz": {"HSE06": -9.17, "DD-PBE0": -9.1, "r²SCAN": -8.85, "PBEsol": -8.64, "PBEsol on the mesh": -8.64}, "η_in_HSE06": 0.86}, {"nucleus": "⁶⁹Ga", "count": 2, "place_Å": "3.96 0.44 0.30", "from_the_nearest_atom_with_the_most_spin_Å": 3.1, "neighbours": "4 N at 1.93 to 1.97 Å", "spin_on_each_atom": {"HSE06": 0.009, "DD-PBE0": 0.01, "r²SCAN": 0.011, "PBEsol": 0.015, "PBEsol on the mesh": 0.015}, "spin_in_its_sphere_in_HSE06": {"s": 0.001, "p": 0.005, "d": 0.004}, "isotropic_a_MHz": {"HSE06": 4.59, "DD-PBE0": 4.97, "r²SCAN": 4.93, "PBEsol": 6.94, "PBEsol on the mesh": 7.43}, "axial_b_MHz": {"HSE06": 1.13, "DD-PBE0": 1.22, "r²SCAN": 1.27, "PBEsol": 1.55, "PBEsol on the mesh": 1.55}, "principal_values_in_HSE06_MHz": [6.85, 3.81, 3.11], "axis_of_b_in_HSE06": "0.91 0.33 0.25", "quadrupole_coupling_eQVzz/h_MHz": {"HSE06": 10.6, "DD-PBE0": 10.8, "r²SCAN": 10.7, "PBEsol": 11.1, "PBEsol on the mesh": 11.0}, "η_in_HSE06": 0.49}, {"nucleus": "¹⁴N", "count": 1, "place_Å": "0.75 0.43 2.25", "from_the_nearest_atom_with_the_most_spin_Å": 1.92, "neighbours": "1 Fe at 1.92 Å and 3 Ga at 1.95 to 1.97 Å", "spin_on_each_atom": {"HSE06": 0.194, "DD-PBE0": 0.204, "r²SCAN": 0.217, "PBEsol": 0.234, "PBEsol on the mesh": 0.233}, "spin_in_its_sphere_in_HSE06": {"s": 0.009, "p": 0.119}, "isotropic_a_MHz": {"HSE06": 4.61, "DD-PBE0": 4.45, "r²SCAN": 5.98, "PBEsol": 3.89, "PBEsol on the mesh": 3.96}, "core's_part_of_a_in_HSE06_MHz": -1.83, "axial_b_MHz": {"HSE06": 0.94, "DD-PBE0": 0.94, "r²SCAN": 0.93, "PBEsol": 0.83, "PBEsol on the mesh": 0.83}, "principal_values_in_HSE06_MHz": [6.48, 3.71, 3.63], "axis_of_b_in_HSE06": "-0.15 -0.08 0.99", "quadrupole_coupling_eQVzz/h_MHz": {"HSE06": -0.64, "DD-PBE0": -0.65, "r²SCAN": -0.69, "PBEsol": -0.72, "PBEsol on the mesh": -0.73}, "η_in_HSE06": 0.46}, {"nucleus": "¹⁴N", "count": 2, "place_Å": "2.35 -0.49 -0.35", "from_the_nearest_atom_with_the_most_spin_Å": 1.91, "neighbours": "1 Fe at 1.91 Å and 3 Ga at 1.95 to 1.97 Å", "spin_on_each_atom": {"HSE06": 0.197, "DD-PBE0": 0.208, "r²SCAN": 0.221, "PBEsol": 0.236, "PBEsol on the mesh": 0.235}, "spin_in_its_sphere_in_HSE06": {"s": 0.009, "p": 0.123}, "isotropic_a_MHz": {"HSE06": 4.28, "DD-PBE0": 4.1, "r²SCAN": 5.63, "PBEsol": 3.44, "PBEsol on the mesh": 3.52}, "core's_part_of_a_in_HSE06_MHz": -1.89, "axial_b_MHz": {"HSE06": 1.0, "DD-PBE0": 1.01, "r²SCAN": 1.01, "PBEsol": 0.91, "PBEsol on the mesh": 0.91}, "principal_values_in_HSE06_MHz": [6.29, 3.41, 3.14], "axis_of_b_in_HSE06": "0.70 -0.60 -0.40", "quadrupole_coupling_eQVzz/h_MHz": {"HSE06": -0.68, "DD-PBE0": -0.68, "r²SCAN": -0.72, "PBEsol": -0.74, "PBEsol on the mesh": -0.74}, "η_in_HSE06": 0.37}], "agreement_between_methods": {"about": "Each is against HSE06. The overlap is 1 − Σ|s − s′|/Σ(|s| + |s′|) over all atoms, and is 1 where their spins are the same. The counts and the mean are over the shells above that have a principal value of 5 MHz or more in HSE06, and the mean is of the changes' sizes, in the principal value whose axis lies nearest to that of HSE06's largest.", "DD-PBE0": {"overlap_of_the_atoms'_spins": 0.99, "shells_with_the_same_sign_of_a": "8 of 8", "same_strongest_shell": true, "mean_change_in_the_largest_principal_value_percent": 7}, "r²SCAN": {"overlap_of_the_atoms'_spins": 0.97, "shells_with_the_same_sign_of_a": "8 of 8", "same_strongest_shell": true, "mean_change_in_the_largest_principal_value_percent": 21}, "PBEsol": {"overlap_of_the_atoms'_spins": 0.94, "shells_with_the_same_sign_of_a": "8 of 8", "same_strongest_shell": true, "mean_change_in_the_largest_principal_value_percent": 36}}, "host_crystal": {"space_group": "P6_3mc", "primitive_cell_Å": ["3.1839 0.0000 0.0000", "-1.5920 2.7574 0.0000", "0.0000 0.0000 5.1846"], "supercell_matrix": [[3, -1, 1], [-2, -3, 2], [1, -2, -2]], "nearest_image_Å": 12.6}, "run_times": ["a rough start in PBEsol or PBEsol+U, an HSE06 relaxation, and the couplings in HSE06 and then in the three other methods, and in PBEsol on a mesh, in VASP (156 atoms): 7,611 s on 32 vCPUs (AMD EPYC)."]}